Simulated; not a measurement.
{"formula": "Cu4Au4Zn3", "space_group": "Immm", "property": "Mössbauer parameters", "of": {"nucleus": "197Au"}, "method": {"name": "r²SCAN", "program": "dft", "known_error": "Those of linear gold(I) were 11 to 38% too small, and those of square-planar gold(III) up to 1.9 mm/s off, most of all where the measured one is near zero."}, "notes": ["Spin–orbit coupling is left out, which can move the gradients at and beside Au. In our tests it moved some heavy elements' by next to nothing, and Bi's in Bi₂Se₃ by over half.", "Where the asymmetry is near 1, the signs and Vzz's axis say little."], "structure": {"cell": {"a": 2.941, "b": 3.362, "c": 31.73}, "sites": [["Cu", "4i", 0, 0, 0.096], ["Cu", "4i", 0, 0, 0.2685], ["Au", "4i", 0, 0, 0.1834], ["Au", "4i", 0, 0, 0.4517], ["Zn", "2a", 0, 0, 0], ["Zn", "4i", 0, 0, 0.3644]], "relaxed_in": "r²SCAN", "starting_structure": "a calculated one from the Alexandria database"}, "values": {"sites": {"Au1": {"isomer_shift_mm_per_s": null, "quadrupole_splitting_mm_per_s": -1.35, "Vzz_1e21_V_per_m2": -11.2, "asymmetry": 0.93, "Vzz_axis": "along c (towards a neighbouring Cu)"}, "Au2": {"isomer_shift_mm_per_s": null, "quadrupole_splitting_mm_per_s": 0.77, "Vzz_1e21_V_per_m2": 7.14, "asymmetry": 0.34, "Vzz_axis": "along b"}}}, "ground_state": {"method": "r²SCAN", "program": "dft", "energy_above_hull_meV_per_atom": 16, "magnetic_order": "none"}, "notes_on_the_results": {"notes": ["The parameters are for atoms at rest. Velocities are for the γ ray of 77.3 keV. The splitting has the sign of eQVzz, for the ground level's tabulated quadrupole moment Q of +547 mb (Stone, IAEA, INDC(NDS)-0833, 2021). A site's number counts its element's sites in the structure's order.", "At Au1 the isomer shift comes out as +2.00 mm/s.", "At Au2 the isomer shift comes out as +1.89 mm/s.", "By Löwdin's projections in the DFT code, Au1's d orbitals hold 9.77 electrons, and dxy + dx²−y² − (dxz + dyz)/2 − dz² is +0.01, with z along the axis of Vzz; Au2's d orbitals hold 9.78 electrons, and dxy + dx²−y² − (dxz + dyz)/2 − dz² is −0.01, with z along the axis of Vzz. These counts move charge from anions to cations, so they compare only between sites with like neighbours, and to about 0.03 electron. A positive imbalance makes Vzz more positive, but uneven p orbitals, which aren't counted, often outweigh it.", "The isomer shift is against a source in Pt, from the density at the nucleus by a straight line that is fitted to the measured shifts of 12 sites. It misses those by nearly a fifth of their range, so the shift isn't given as a value."]}, "run_times": {"this_property": ["r²SCAN single point with electric field gradients (11 atoms, 1,152 k-points): 56 s on 4 vCPUs (Intel Xeon).", "r²SCAN single point with electric field gradients on a coarser k-mesh as a check (11 atoms, 648 k-points): 31 s on 4 vCPUs (Intel Xeon).", "r²SCAN single point (11 atoms, 576 k-points): 71 s on 4 vCPUs (AMD EPYC).", "Together these used 11 vCPU-minutes."]}}